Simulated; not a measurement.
{"formula": "BaRhGa4", "space_group": "Pmma", "property": "orbital make-up of the electronic states", "method": {"name": "r²SCAN, with Löwdin's projections of the states", "program": "our DFT code", "known_error": "In our tests on 61 crystals, our DFT code and VASP agreed within 0.05 eV on a centre and 1 point on a share nine times in ten, but another choice of orbitals often changes a share by 10 to 60% of itself, and typically moves a centre by 0.1 eV, or by 0.3 for an early metal's d and 0.7 for a metal's p."}, "notes": ["Our DFT code projects the states on free atoms' orbitals, made orthogonal by Löwdin's method, and our own script averages over energy, so counts and shares are approximate.", "A shell's centre is the mean energy of the middle 80% of its filled states, over all its element's atoms, and its marks are the means around their 10% and 90% points. Its count includes its share of the bonds, so a formally empty shell has one too.", "Energies are from the Fermi level, and states are counted down to −12 eV, or −17 for Ba 5p, Ga 4s and Ga 4p. A shell may have gaps between its marks, so its centre is a mean and needn't be a level. Weight in a distant band can pull a mark far out, and the centre too.", "Densities of states are of both spins, and are converged to about 5%, except beside narrow peaks and in dips. Those at the Fermi level are averaged over about 0.1 eV, so beside a steep edge they take in its tail.", "The rest of the states lies in shells that aren't named, such as most elements' outer s, or in no orbital, as between the atoms. Most metals' empty p shells aren't projected on, so their neighbours' counts and shares take in part of that weight.", "The empty d shell of Ba is projected on for the shares, and not for the counts.", "The d shell of Ba is wide enough to take in part of the neighbours' states, so its weight at the Fermi level can be too high.", "These states are calculated without spin–orbit coupling, which would split Ba 5p."], "values": {"filled_shells": {"Ba 5p": {"electrons_per_atom": 5.9, "centre_eV": -13.63, "lower_mark_eV": -13.9, "upper_mark_eV": -12.7}, "Rh 4d": {"electrons_per_atom": 8.4, "centre_eV": -2.94, "lower_mark_eV": -5.0, "upper_mark_eV": -1.2}, "Ga 4s": {"electrons_per_atom": 1.2, "centre_eV": -6.07, "lower_mark_eV": -9.5, "upper_mark_eV": -2.1}, "Ga 4p": {"electrons_per_atom": 2.2, "centre_eV": -3.18, "lower_mark_eV": -8.6, "upper_mark_eV": -0.5}}, "states_at_the_fermi_level_per_eV_per_atom": 0.35, "mean_states_per_eV_per_atom_in_ranges_from_the_fermi_level": {"−1.5 to 0 eV": 0.51, "−0.3 to 0 eV": 0.4, "0 to 0.3 eV": 0.31, "0 to 1.5 eV": 0.29}, "shares_at_the_fermi_level_percent": {"Ga 4p": 54, "Rh 4d": 18, "Ba 5d": 16, "Ga 4s": 8, "the rest": 4}, "states_at_the_fermi_level_per_eV_per_atom_of_its_element": {"Ba 5d": 0.34, "Rh 4d": 0.37, "Ga 4s": 0.044, "Ga 4p": 0.28}}, "structure": {"cell": {"a": 7.894, "b": 4.146, "c": 7.755}, "sites": [["Ba", "2e", 0.25, 0, 0.3984], ["Rh", "2e", 0.25, 0, 0.8329], ["Ga", "2a", 0, 0, 0], ["Ga", "2f", 0.25, 0.5, 0.0609], ["Ga", "4j", 0.0683, 0.5, 0.742]], "relaxed_in": "r²SCAN", "starting_structure": "a calculated one from the Alexandria database"}, "ground_state": {"method": "r²SCAN", "program": "our DFT code", "energy_above_hull_meV_per_atom": 56, "magnetic_order": "none"}, "notes_on_the_results": {"notes": ["Within 1.5 eV of the Fermi level the density of states, per eV and atom and averaged over about 0.1 eV, is highest (0.59) at −1.05 eV. Within 1.5 eV of the Fermi level it is lowest (0.26) at +1.30 eV."]}, "run_times": {"this_property": ["Our DFT code, r²SCAN single point with density of states, 2 runs (12 atoms, 225 k-points, 1,296-point k-mesh for the density of states): 32 to 38 s each on 16 vCPUs (AMD EPYC).", "Of these, the runs added for the analysis of the shells (methods run: r²SCAN) used 10 vCPU-minutes.", "Of these, the runs added for the analysis of the Fermi level (methods run: r²SCAN) used 8.5 vCPU-minutes.", "A calculation may also rest on runs that weren't added for it."]}}